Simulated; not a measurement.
{"formula": "AgNiRuF6", "space_group": "P-31c", "property": "lattice thermal conductivity", "of": {"temperature_K": 600}, "method": {"name": "the phonons' Boltzmann equation with three-phonon, four-phonon and isotope scattering but none by spins, and wave-like tunnelling between branches, on forces from r²SCAN+U", "program": "The DFT code, phono3py 4.13 and FourPhonon 1.3, with our own scripts for the force constants", "known_error": "Our test against measurement left out runs that failed such a check."}, "notes": ["The crystal is taken as perfectly ordered, and any mixing of its elements on one kind of site, as in a solid solution, would usually lower the conductivity, and greatly if their masses differ widely.", "The forces are those of the ferromagnetic state that was calculated, at 0 K. Heat that the spins carry is left out, and so is their scattering of phonons. That scattering would lower the lattice's part, above all where the spins are disordered. In our test at 300 K, MnF₂, MnO and MnTe, and NiO and Fe₂O₃ with a U, came out at 0.7 to 1.4 times their measured conductivities, but Cr₂O₃ at 3.4 times.", "Wavevectors q are in the reciprocal axes of the conventional cell.", "The remaining notes are on the crystal's structure and ground state.", "r²SCAN+U can choose the wrong magnetic order, or give one to a crystal that really has none."], "caution": "Some of these results are doubtful; see the notes after them.", "values": {"conductivity_W_per_m_K": null}, "structure": {"cell": {"a": 5.315, "c": 10.381}, "sites": [["Ag", "2b", 0, 0, 0], ["Ni", "2c", "1/3", "2/3", 0.25], ["Ru", "2d", "2/3", "1/3", 0.25], ["F", "12i", 0.0012, 0.3558, 0.6485]], "relaxed_in": "r²SCAN+U (U = 2.4 eV on Ni)", "starting_structure": "a calculated one from the Alexandria database"}, "ground_state": {"method": "r²SCAN+U", "program": "dft", "energy_above_hull_meV_per_atom": 56, "magnetic_order": "ferromagnetic", "kind_of_order_is_decided_in_this_method": false}, "notes_on_the_results": {"notes": ["Those differ slightly, which adds to the error of any difference between the runs, and can by itself fail a check.", "The conductivity isn't settled, since the fitted force constants miss the harmonic forces by 5.6%, where the limit is 5%. That is a failure of the fit, which in a magnet or a metal can come of the electrons changing their state as the atoms move.", "In displacements as large as thermal motion's at 600 K the cubic forces are 30.9% of the harmonic ones, and we trust force constants of the lattice at rest only up to 30%. Its phonons' widths are on average 10.7% of their frequencies, where we trust this perturbation theory only up to 8%. The solution itself came to 1.02 W/(m K), as a mean over directions. That and the figures below may be far off, and count as no values. In our tests, crystals that were too anharmonic mostly came out at 0.4 to 0.9 times their measured conductivities, but CuI at 4 times. The force constants were fitted to the forces in 76 randomly displaced supercells, with Born charges found by perturbation theory with PBEsol+U, on the crystal as relaxed in that, with a U of 6.2 eV on Ni and 3.5 eV on Ru.", "By direction, the solution came to 1.24 W/(m K) in the plane of a and b, and 0.60 along c.", "The heat capacity is 2.82 MJ/(m³ K). In displacements as large as classical thermal motion's, the cubic forces are 31% of the harmonic ones. The strongest bonds set that figure, which says little of a loosely held atom. Over all the modes, most of which carry little heat, the phonons' widths are on average 10.7% of their frequencies. Four-phonon collisions make 20% of the scattering of those that carry the heat.", "Half of the heat is carried by phonons below 47 cm⁻¹, and nine tenths below 186, in a spectrum that reaches 534 and whose widest gap runs from 249 to 282. Half is carried by free paths of over 2.6 nm, in modes that hold 1.8% of the heat capacity. Half is carried by phonons that are faster than 1.6 km/s, and half by those that live longer than 1.6 ps. These medians follow whichever modes still carry the heat, so more scattering can raise them. Those figures are of the mean over directions. In the worst one, half of the heat is carried by modes that hold 0.50% of the heat capacity, and the carriers' velocities have a median component that way of 1.2 km/s, and their lifetimes a median of 2.5 ps. In the best, those are 1.2%, 1.4 km/s and 1.5 ps.", "By frequency, in steps of 50 cm⁻¹ from zero, the shares of the heat are 53, 28, 7, 4, 2, 0, 0 and 2%, with 4% above 400. By branch, counted from the lowest at each wavevector, the first 6 carry 15, 18, 22, 9, 7 and 7%, and the other 48 together 22%.", "These are the 8 modes with the largest shares of the heat on this mesh of 405 wavevectors, each with its number of equivalent wavevectors, its frequency, speed and lifetime, and their joint share: branch 3 at q = (1/9, 0, 0), ×6, 35 cm⁻¹, 4.2 km/s, 4.8 ps, 7.2%; branch 3 at q = (1/9, 0, 1/5), ×12, 41 cm⁻¹, 3.9 km/s, 2.7 ps, 5.5%; branch 2 at q = (1/9, 0, 1/5), ×12, 20 cm⁻¹, 2.0 km/s, 7.0 ps, 3.9%; branch 2 at q = (1/9, 0, 0), ×6, 17 cm⁻¹, 2.1 km/s, 6.2 ps, 2.4%; branch 1 at q = (1/9, 0, 1/5), ×12, 16 cm⁻¹, 1.6 km/s, 6.7 ps, 2.3%; branch 1 at q = (1/9, 0, 2/5), ×12, 24 cm⁻¹, 1.6 km/s, 7.3 ps, 1.9%; branch 3 at q = (0, 0, 1/5), ×2, 20 cm⁻¹, 3.1 km/s, 8.4 ps, 1.9%; branch 2 at q = (1/9, 1/9, 0), ×6, 28 cm⁻¹, 2.1 km/s, 6.0 ps, 1.6%. The modes nearest Γ also stand for the longer waves that the mesh misses, so their shares, and those of the lowest frequencies, depend on the mesh. The four-phonon rates are sampled at random, so the lifetime and share of a mode that is scattered mostly that way can be far off.", "It would be 15% higher without four-phonon scattering, the same with one isotope of each element, and the same by relaxation times, which treat every collision as resisting the flow. Tunnelling between modes gives 47% of it, or 0.48 W/(m K), which is left out of the shares of the heat above. Our own correction for the longest sound waves, which phono3py's mesh samples poorly, gives 6% of the conductivity. In grains of 100 nm, whose walls scatter every phonon, it is 0.99 W/(m K), or 97% as much. That includes 0.48 W/(m K) of tunnelling, which was calculated again with the walls' scattering added to the modes' widths. Of the heat in those grains, tunnelling aside, half is carried below 49 cm⁻¹ and nine tenths below 196, and the lowest three branches carry 53%. With tunnelling, the conductivity within such a grain is 1.20 W/(m K) along a, 1.20 along b and 0.57 along c. Tunnelling isn't calculated again for the mean values without four-phonon scattering and with one isotope of each element, but is held at 0.48 W/(m K).", "By the fitted force constants, the lowest optical mode at Γ is 46 cm⁻¹, moving the atoms mostly perpendicular to c, with 42% of its kinetic energy on F, 37% on Ru and 22% on Ni; and the lowest mode of the waves that double the cell, at A, is 30 cm⁻¹, moving the atoms mostly perpendicular to c, with 32% of its kinetic energy on F, 28% on Ru, 23% on Ag and 16% on Ni. Under 40 cm⁻¹ the fit can be off by tens of cm⁻¹, and can hide a weak instability. A mode can be low because its atoms are heavy, so these shares needn't show which atom is held most loosely.", "At 600 K its phonons are strongly damped. Heat then also shifts their frequencies, which is left out, and can change the value by a third or more.", "A separate calculation of its harmonic spectrum, by frozen waves, found no imaginary mode at its own wavevectors.", "The remaining notes are on the crystal's structure and ground state.", "The magnetic order is undecided, since the lowest states are too close to rank with confidence.", "The gap depends on the order: in r²SCAN+U and on the same k-points, another state, with opposed spins and no net moment, has a gap that is 0.06 eV wider.", "The crystal has moments on Ru, which has no U, and in our tests on such compounds the gap in r²SCAN+U was typically a third of HSE06's.", "The ground state leaves out spin–orbit coupling, which is strong on Ru, and can change or remove the moments, and with them the order and any gap."]}, "run_times": {"this_property": ["Drawing of randomly displaced supercells: 2 s on 4 vCPUs (AMD EPYC).", "r²SCAN+U single point, 81 runs (spin-polarised): from 30 s (54 atoms, 2×2×2 k-mesh) to 12 min (90 atoms, 2×2×2 k-mesh) on 16 vCPUs, summing to 3.6 h.", "r²SCAN+U single point, with its SCF unconverged (90 atoms, 6 k-points, spin-polarised): 20 min on 16 vCPUs (Intel Xeon).", "r²SCAN+U single point (90 atoms, 6 k-points, spin-polarised): 76 min on 32 vCPUs (Intel Xeon).", "PBEsol+U single point (18 atoms, 48 k-points, spin-polarised): 40 s on 4 vCPUs (Intel Xeon).", "PBEsol+U search for the lowest filling of the orbitals, 2 runs (18 atoms, 12 k-points, spin-polarised, light settings): 9 s to 5.8 min each on 4 vCPUs (Intel Xeon).", "PBEsol+U single point, 4 runs (18 atoms, spin-polarised): from 11 s (32 k-points, light settings) to 37 s (196 k-points) on 4 vCPUs (Intel Xeon), summing to 78 s.", "PBEsol+U relaxation (18 atoms, 48 k-points, spin-polarised, 5 steps): 41 s on 4 vCPUs (Intel Xeon).", "PBEsol+U single point with band energies, 2 runs (18 atoms, 196 k-points, spin-polarised): 17 s (bands at 36 k-points) and 20 s (bands at 21 k-points) on 16 vCPUs (Intel Xeon).", "PBEsol+U DFPT permittivity and Born charges with their ground state (18 atoms, 75 k-points, 144-point k-mesh for the field's response in a reduced basis, spin-polarised): 5.1 min on 16 vCPUs (Intel Xeon).", "phono3py and FourPhonon, phonon Boltzmann transport with three-phonon scattering and randomly sampled four-phonon processes, after a fit of force constants to given forces (18 atoms, 405 three-phonon q-points): 4.1 min on 16 vCPUs (AMD EPYC).", "Together these used 107 vCPU-hours."]}}